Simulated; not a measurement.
{"formula": "Pd2CuIn", "space_group": "I4/mmm", "property": "Bader charges", "method": {"name": "r²SCAN, with Bader's analysis of the density", "program": "our DFT code", "known_error": "In our tests on over 100 crystals, our DFT code's and VASP's mean charges of an element differed by 0.01 e in the median, and by about 0.3 e at most, in perchlorates, where our DFT code's match a calculation with all the electrons."}, "notes": ["A Bader charge is not an oxidation state: in a salt it's usually smaller, and in an alloy it also counts how the atoms share the space.", "Our own script averages the atoms' charges, and gives any maximum of the density on a bond between two like atoms of a non-metal or metalloid to those atoms.", "Electrons between the atoms, as in an electride, count as an atom's unless the density has a maximum there."], "caution": "The crystal's structure or ground state is in some doubt; see the notes after the results.", "structure": {"cell": {"a": 4.095, "c": 7.264}, "sites": [["Pd", "4d", 0, 0.5, 0.25], ["Cu", "2a", 0, 0, 0], ["In", "2b", 0, 0, 0.5]], "relaxed_in": "r²SCAN", "starting_structure": "a calculated one from the Open Quantum Materials Database"}, "values": {"mean_charges_e": {"Pd": -0.44, "Cu": 0.15, "In": 0.73}, "mean_basin_volumes_Å3": {"Pd": 17.0, "Cu": 12.2, "In": 14.8}}, "ground_state": {"method": "r²SCAN", "program": "our DFT code", "energy_above_hull_meV_per_atom": 0, "magnetic_order": "none"}, "notes_on_the_results": {"notes": ["The remaining notes are on the crystal's structure and ground state.", "Learned potentials relaxed some other structures of this formula and put them higher, and DFT didn't calculate them, so one may still be lower."]}, "run_times": {"this_property": ["Our DFT code, r²SCAN single point with Bader charges (4 atoms, 3,456 k-points): 19 s on 4 vCPUs (AMD EPYC)."]}}